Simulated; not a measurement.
{"material": "amorphous Co₇₂B₂₈", "nominal_atomic_percent": {"B": 28.0, "Co": 72.0}, "how_its_cells_were_made": "The learned potential PET-OMat-S 1.0 cooled 4 melts of about 100 atoms (starting temperature 2500 to 2700 K) at 68 to 74 K/ps, with its pressure corrected to DFT's, to 45% of their starting temperature, and then to 300 K in a few ps. VASP, in r²SCAN at one k-point, with collinear spin from a ferromagnetic start, then relaxed each glass's atoms and volume at 0 K. So fast a quench leaves more disorder than a real glass has, and the composition may really crystallise or unmix.", "cell": "Number 4 of 4. One cell's values scatter about the glass's.", "atoms_in_the_cell": {"B": 28, "Co": 72}, "structure": {"method": "A learned potential's quench, relaxed in r²SCAN by VASP.", "cubic_cell_side_angstrom": 9.745, "positions_angstrom": {"B": [[0.95, 2.32, 0.57], [1.13, 9.74, 6.05], [2.57, 3.62, 7.04], [1.7, 7.33, 4.12], [1.86, 6.12, 0.25], [8.44, 4.64, 8.49], [5.32, 7.54, 6.0], [4.59, 1.92, 9.08], [3.88, 1.06, 7.57], [3.08, 3.71, 2.24], [5.03, 8.63, 0.07], [4.95, 4.86, 8.96], [2.87, 7.35, 7.3], [7.82, 7.36, 0.31], [9.02, 2.91, 5.66], [4.68, 7.49, 1.42], [6.29, 7.17, 7.49], [6.29, 3.02, 6.82], [9.47, 6.97, 6.55], [9.53, 4.33, 4.42], [4.26, 6.15, 3.49], [5.91, 0.43, 2.77], [1.81, 1.08, 3.25], [7.98, 0.35, 7.24], [5.95, 0.49, 4.62], [5.52, 4.76, 0.94], [0.16, 2.2, 8.79], [6.32, 2.05, 3.68]], "Co": [[6.59, 4.93, 7.58], [4.78, 4.25, 3.19], [0.65, 3.98, 8.02], [3.95, 4.4, 5.49], [8.92, 8.98, 5.57], [1.79, 9.2, 1.78], [3.48, 0.34, 9.49], [8.29, 6.66, 8.24], [6.88, 3.78, 2.22], [7.41, 1.59, 1.64], [6.61, 9.03, 6.14], [4.64, 8.44, 7.86], [1.01, 3.14, 3.05], [4.26, 9.45, 1.78], [2.29, 9.33, 7.65], [0.28, 1.17, 4.56], [3.18, 7.62, 2.81], [7.48, 7.76, 3.91], [8.57, 6.95, 2.1], [9.68, 5.56, 0.15], [8.45, 2.74, 3.62], [0.11, 1.41, 7.0], [2.0, 5.51, 6.28], [8.98, 4.93, 6.34], [5.68, 6.71, 9.47], [5.64, 5.92, 4.84], [2.38, 2.3, 8.6], [2.57, 1.54, 6.1], [4.25, 9.55, 5.88], [7.51, 1.52, 5.62], [0.1, 8.65, 3.32], [8.1, 2.91, 7.61], [1.34, 7.81, 6.03], [1.22, 3.42, 5.53], [9.53, 8.78, 7.84], [7.87, 0.27, 3.52], [5.92, 0.67, 0.21], [3.65, 5.7, 1.39], [3.98, 3.5, 0.4], [0.04, 1.24, 2.09], [4.0, 0.8, 3.73], [5.99, 1.18, 7.62], [4.46, 6.03, 7.23], [8.25, 1.08, 9.11], [3.5, 7.12, 5.18], [6.57, 3.74, 4.97], [5.26, 8.34, 3.91], [7.45, 5.27, 0.47], [2.84, 5.0, 8.63], [8.9, 3.24, 0.48], [5.04, 2.14, 1.94], [2.56, 1.8, 1.57], [6.54, 8.48, 1.61], [6.04, 6.21, 2.35], [9.71, 6.42, 4.47], [2.22, 9.29, 4.39], [6.38, 3.08, 9.47], [1.09, 6.65, 8.12], [7.55, 6.79, 5.96], [0.97, 0.43, 9.52], [4.51, 3.35, 7.66], [3.04, 2.76, 4.02], [7.04, 8.74, 8.69], [4.96, 2.12, 5.5], [9.3, 4.75, 2.33], [3.07, 7.71, 9.72], [0.46, 7.84, 0.25], [8.67, 9.24, 1.04], [7.74, 5.31, 3.89], [2.36, 5.23, 3.7], [1.19, 6.58, 2.12], [1.66, 4.15, 0.92]]}}, "density": {"method": "The volume that VASP's r²SCAN gave after the learned potential's quench.", "known_error": "Against 31 measured amorphous metals it was 3% high on average, and its root-mean-square error in a change was 9%.", "g_per_cm3": 8.16}}